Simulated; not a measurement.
{"formula": "Cs3ScBi2", "space_group": "Ibam", "property": "Bader charges", "method": {"name": "r²SCAN+rVV10, with Bader's analysis of the density", "program": "our DFT code", "known_error": "In our tests on over 100 crystals, our DFT code's and VASP's mean charges of an element differed by 0.01 e in the median, and by about 0.3 e at most, in perchlorates, where our DFT code's match a calculation with all the electrons."}, "notes": ["A Bader charge is not an oxidation state: in a salt it's usually smaller, and in an alloy it also counts how the atoms share the space.", "Our own script averages the atoms' charges, and gives any maximum of the density on a bond between two like atoms of a non-metal or metalloid to those atoms.", "The values leave out spin–orbit coupling.", "The remaining notes are on the crystal's structure and ground state.", "The ground state's two gaps alone don't show whether spin–orbit coupling has inverted the bands.", "Without spin–orbit coupling, the gap in r²SCAN+rVV10 of a compound of Pb, Bi or Po can be far wider than the real one, as it is in PbTe and Bi₂Te₃.", "With spin–orbit coupling a gap in r²SCAN+rVV10 is usually too narrow, unless the bands are inverted, so it needn't be nearer the real one than the gap without."], "values": {"mean_charges_e": {"Cs": 0.68, "Sc": 1.51, "Bi": -1.77}, "mean_basin_volumes_Å3": {"Cs": 44.4, "Sc": 15.1, "Bi": 66.1}}, "structure": {"cell": {"a": 9.112, "b": 16.795, "c": 7.61}, "sites": [["Cs", "4a", 0, 0, 0.25], ["Cs", "8j", 0.2248, 0.321, 0], ["Sc", "4b", 0.5, 0, 0.25], ["Bi", "8j", 0.1791, 0.5932, 0]], "relaxed_in": "r²SCAN+rVV10", "starting_structure": "a guess, made by putting other elements into another crystal's structure, and relaxing or resizing it with learned potentials"}, "ground_state": {"method": "r²SCAN+rVV10", "program": "our DFT code", "energy_above_hull_meV_per_atom": 0, "magnetic_order": "none"}, "notes_on_the_results": {"notes": ["The basins leave out 4% of the cell, where the density is under 0.001 electrons per bohr³."]}, "run_times": {"this_property": ["Our DFT code, r²SCAN+rVV10 single point with Bader charges (12 atoms, 75 k-points): 93 s on 4 vCPUs (Intel Xeon)."]}}